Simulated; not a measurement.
{"formula": "Rb2PoCl6", "space_group": "Fm-3m", "property": "effective masses", "method": {"name": "r²SCAN+rVV10 without spin–orbit coupling or phonons, as the bare bands' conductivity masses, averaged over each edge's carriers at 300 K", "program": "The DFT code and BoltzTraP2 26.3.1", "known_error": "Without spin–orbit coupling, masses in compounds of Tl, Pb, Bi, Po or At can be far off, and in our tests on two lead chalcogenides were about four times the measured ones or more."}, "notes": ["The distance to the next band is the least at one k-point, among the states within 0.1 eV of the edge.", "Spin–orbit coupling on its heavy atoms can change the masses markedly.", "The remaining notes are on the crystal's structure and ground state.", "Nearly all the compounds of Po from which the hull is built are copies of like elements' compounds, so a missing competing phase is likelier than usual.", "Without spin–orbit coupling, the gap in r²SCAN+rVV10 of a compound of Pb, Bi or Po can be far wider than the real one, as it is in PbTe and Bi₂Te₃.", "With spin–orbit coupling a gap in r²SCAN+rVV10 is usually too narrow, so it needn't be nearer the real one than the gap without."], "caution": "Some of these results are doubtful; see the notes after them.", "values": {"electron_mass_mₑ": 0.6, "electron_density_of_states_mass_mₑ": 1.6, "effective_density_of_conduction_states_at_300_K_per_cm3": 4.9e+19, "conduction_bottom_at": "L", "distance_to_the_next_conduction_band_eV": 0.82, "hole_mass_mₑ": 2.2, "hole_density_of_states_mass_mₑ": 9.1, "effective_density_of_valence_states_at_300_K_per_cm3": 6.9e+20, "valence_top_at": "W", "distance_to_the_next_valence_band_eV": 0.47}, "structure": {"cell": {"a": 10.251}, "sites": [["Rb", "8c", 0.25, 0.25, 0.25], ["Po", "4a", 0, 0, 0], ["Cl", "24e", 0.2534, 0, 0]], "relaxed_in": "r²SCAN+rVV10", "starting_structure": "a guess, made by putting other elements into another crystal's structure, with its cell estimated from like compounds, by learned potentials and a fit to DFT's volumes"}, "ground_state": {"method": "r²SCAN+rVV10", "program": "dft", "energy_above_hull_meV_per_atom": 0, "magnetic_order": "none"}, "notes_on_the_results": {"notes": ["With spin–orbit coupling the conduction bottom is at Γ, so the electrons' masses may differ from these."]}, "run_times": {"this_property": ["r²SCAN+rVV10 single point with band energies (9 atoms, 4×4×4 k-mesh, bands at 16 k-points): 17 s on 4 vCPUs (Intel Xeon).", "r²SCAN+rVV10 single point with band energies, 4 runs (9 atoms, 4×4×4 k-mesh): from 7 s (bands at 95 k-points) to 35 s (bands at 320 k-points) on 16 vCPUs (Intel Xeon), summing to 86 s.", "BoltzTraP2, band interpolation and Boltzmann transport (9 atoms, 4 bands, 312 irreducible k-points): 3 s on 4 vCPUs (AMD EPYC).", "Together these used 24 vCPU-minutes."]}}